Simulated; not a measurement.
{"series": "Substitutes for P, and its vacancy, at the Lomer edge dislocation (P core) in GaP", "what_changes": "the defect", "about": "These values are gathered from the members' own records, and the series may have further members that aren't given here. A pair of members is compared in the methods that have both. The methods disagree on it if two put it in opposite orders, each by more than any stated margin, and it's otherwise too close to tell if one is within that margin. Signs are counted likewise. A percentage is null where the mean size is within the margin. Agreement between methods doesn't show that they're right.", "quantities": [{"quantity": "the binding energy at the best place found, with the Fermi level at mid-gap unless a note says otherwise, in eV (positive for attraction)", "methods_and_checks": ["Plane-wave PAW DFT, on periodic arrays of dislocations 1 to 4 nm apart. r²SCAN relaxed the structures, and the other methods are single points. This kind of calculation missed its small check against measurements. In Si, r²SCAN binds neutral O 44% and neutral B 90% more strongly than measured, and neutral Au 53% more weakly, though measurements average over sites. A weaker check of sites, mostly against images of nitride alloys, passed with 9 of 10: in eight cases in GaN, AlN and diamond (four from one experiment) r²SCAN puts the solute on the observed side of the core, as its size alone would, and in GaN it picks the dislocation that gathers more Al, but not the one that gathers more Mg. Binding energies in other hosts, and the charge levels, are unchecked."], "members": [{"member": "vacancy", "note": "Its charge is −1 at the core and +1 in the perfect crystal. Its record lists doubts.", "r²SCAN": 2.02, "HSE06": 1.84, "dielectric-dependent r²SCAN hybrid": 2.0}, {"member": "C", "note": "Its charge is −1 at the core and −1 in the perfect crystal. Its record lists doubts.", "r²SCAN": 1.3, "HSE06": 1.32, "dielectric-dependent r²SCAN hybrid": 1.36}, {"member": "N", "note": "Its record lists doubts.", "r²SCAN": 1.63, "HSE06": 1.66, "dielectric-dependent r²SCAN hybrid": 1.7}, {"member": "O", "note": "Its charge is −1 at the core and +1 in the perfect crystal. Its record lists doubts.", "r²SCAN": 1.78, "HSE06": 1.57, "dielectric-dependent r²SCAN hybrid": 1.77}, {"member": "Si", "note": "Its charge is −1 at the core and −1 in the perfect crystal. Its record lists doubts.", "r²SCAN": 0.98, "HSE06": 1.01, "dielectric-dependent r²SCAN hybrid": 1.02}, {"member": "S", "note": "Its charge is +1 at the core and +1 in the perfect crystal. Its record lists doubts.", "r²SCAN": 0.1, "HSE06": 0.1, "dielectric-dependent r²SCAN hybrid": 0.09}, {"member": "Ga", "note": "Its charge is −2 at the core and −1 in the perfect crystal. Its record lists doubts.", "r²SCAN": 1.72, "HSE06": 1.71, "dielectric-dependent r²SCAN hybrid": 1.76}, {"member": "Ge", "note": "Its charge is −1 at the core and −1 in the perfect crystal. Its record lists doubts.", "r²SCAN": 0.9, "HSE06": 0.93, "dielectric-dependent r²SCAN hybrid": 0.93}, {"member": "As", "note": "Its record lists doubts.", "r²SCAN": 0.21, "HSE06": 0.21, "dielectric-dependent r²SCAN hybrid": 0.21}, {"member": "In", "note": "Its charge is −2 at the core and −1 in the perfect crystal. The guest has left its site and is bonded to P, as when it changes places with a neighbour, both at the core and in the perfect crystal. Its record lists doubts.", "r²SCAN": 2.15, "HSE06": 2.09, "dielectric-dependent r²SCAN hybrid": 2.17}, {"member": "Sb", "note": "Its record lists doubts.", "r²SCAN": 0.65, "HSE06": 0.64, "dielectric-dependent r²SCAN hybrid": 0.66}, {"member": "Te", "note": "Its charge is +1 at the core and +1 in the perfect crystal. Its record lists other doubts."}, {"member": "Bi", "note": "Its record lists doubts.", "r²SCAN": 0.83, "HSE06": 0.81, "dielectric-dependent r²SCAN hybrid": 0.83}]}]}